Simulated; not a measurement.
{"formula": "CsPbVI6", "space_group": "P1", "property": "effective masses", "method": {"name": "r²SCAN+U+rVV10 without spin–orbit coupling or phonons, as the bare bands' conductivity masses, averaged over each edge's carriers at 300 K", "program": "The DFT code and BoltzTraP2 26.3.1"}, "notes": ["A carrier's mass is the harmonic mean over directions.", "The distance to the next band is the least at one k-point, among the states within 0.1 eV of the edge.", "A density-of-states mass is that of one band with both spins which would hold as many carriers.", "Spin–orbit coupling on its heavy atoms can change the masses markedly.", "The moments are held in their order, which a real crystal may have lost at 300 K. Another order, even of nearly the same energy, can halve or double a heavy mass.", "These masses can depend strongly on the U, and with the same U two codes differed by a quarter in one of our tests. Real carriers in such a crystal may hop as small polarons, which are left out.", "Coordinates of k are in the reciprocal axes of the conventional cell.", "The remaining notes are on the crystal's structure and ground state.", "In our tests on five chlorides and bromides, the gap in r²SCAN with a U was up to 1.5 eV too narrow.", "With spin–orbit coupling a gap in r²SCAN+U+rVV10 is usually too narrow, so it needn't be nearer the real one than the gap without.", "r²SCAN+U+rVV10 can choose the wrong magnetic order, or give one to a crystal that really has none.", "With a U, an order of the d orbitals can distort a crystal far more than it really does."], "caution": "Some of these results are doubtful; see the notes after them.", "values": {"electron_mass_mₑ": 11, "electron_masses_by_direction_mₑ": {"at 16° from c": 8.1, "at 6° from the normal to the bc plane": 11, "at 15° from the normal to the ac plane": 15}, "electron_density_of_states_mass_mₑ": 6.9, "effective_density_of_conduction_states_at_300_K_per_cm3": 4.6e+20, "conduction_bottom_at": "zone-boundary point k = (0.5, 0, 0)", "distance_to_the_next_conduction_band_of_its_spin_eV": 0.91, "distance_to_the_conduction_bottom_of_the_other_spin_eV": 1.32, "hole_mass_mₑ": 2.7, "hole_masses_by_direction_mₑ": {"at 23° from [01−1]": 1.9, "at 15° from [1−1−1]": 2.9, "at 3° from [110]": 4.4}, "hole_density_of_states_mass_mₑ": 3.1, "effective_density_of_valence_states_at_300_K_per_cm3": 1.4e+20, "valence_top_at": "near k = (0.04, −0.19, 0.03)", "distance_to_the_next_valence_band_of_its_spin_eV": 0.05, "distance_to_the_valence_top_of_the_other_spin_eV": 0.06}, "structure": {"cell": {"a": 6.795, "b": 7.837, "c": 7.853, "alpha": 60.11, "beta": 89.5, "gamma": 89.88}, "sites": [["Cs", "1a", 0, 0, 0], ["Pb", "1a", 0.6681, 0.3322, 0.3329], ["V", "1a", 0.7278, 0.6636, 0.6663], ["I", "1a", 0.5052, 0.3389, 0.9139], ["I", "1a", 0.5049, 0.9169, 0.743], ["I", "1a", 0.5061, 0.7459, 0.3382], ["I", "1a", 0.9801, 0.4672, 0.536], ["I", "1a", 0.9804, 0.5382, 0.9906], ["I", "1a", 0.9807, 0.9916, 0.47]], "relaxed_in": "r²SCAN+U+rVV10 (U = 1 eV on V)", "starting_structure": "a calculated one from the Alexandria database"}, "ground_state": {"method": "r²SCAN+U+rVV10", "program": "dft", "energy_above_hull_meV_per_atom": 56, "magnetic_order": "ferromagnetic", "kind_of_order_is_decided_in_this_method": false}, "notes_on_the_results": {"notes": ["The gap of these bands, 0.92 eV, is well under HSE06's, 1.77, but HSE06 can overstate the gaps of such compounds, so either may be the nearer.", "The remaining notes are on the crystal's structure and ground state.", "The crystal's relaxation moved far from the starting structure.", "The crystal's relaxation began in space group P312 with 9 atoms in the primitive cell, and didn't keep that symmetry.", "The magnetic order is undecided, since the lowest states are too close to rank with confidence."], "on_the_method": {"known_error": "We have no test on magnets or on bands as narrow as its electrons', whose masses depend strongly on the functional and the U, and whose real carriers often hop as small polarons."}}, "run_times": {"this_property": ["r²SCAN+U+rVV10 single point with band energies, 6 runs (9 atoms, 150 k-points, spin-polarised): from 46 s (bands at 286 k-points) to 3.8 min (bands at 264 k-points) on 16 vCPUs, summing to 13 min.", "BoltzTraP2, band interpolation and Boltzmann transport (9 atoms, 10 bands, 602 irreducible k-points): 13 s on 4 vCPUs (AMD EPYC).", "Together these used 3.5 vCPU-hours."]}}